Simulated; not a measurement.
{"formula": "YAu2ZnGa", "space_group": "I-4m2", "property": "Mössbauer parameters", "of": {"nucleus": "197Au"}, "method": {"name": "r²SCAN", "program": "dft", "known_error": "Those of linear gold(I) were 11 to 38% too small, and those of square-planar gold(III) up to 1.9 mm/s off, most of all where the measured one is near zero."}, "notes": ["Spin–orbit coupling is left out, which can move the gradients at and beside Au. In our tests it moved some heavy elements' by next to nothing, and Bi's in Bi₂Se₃ by over half.", "The line was fitted to shifts from −1.47 to +2.45 mm/s, so one outside that range may be further off."], "structure": {"cell": {"a": 3.948, "c": 12.489}, "sites": [["Y", "2a", 0, 0, 0], ["Au", "4e", 0, 0, 0.3906], ["Zn", "2c", 0, 0.5, 0.25], ["Ga", "2d", 0, 0.5, 0.75]], "relaxed_in": "r²SCAN", "starting_structure": "a calculated one from the Alexandria database"}, "values": {"sites": {"Au": {"isomer_shift_mm_per_s": null, "quadrupole_splitting_mm_per_s": -2.28, "Vzz_1e21_V_per_m2": -21.5, "asymmetry": 0.04, "Vzz_axis": "along c (towards a neighbouring Au)"}}}, "ground_state": {"method": "r²SCAN", "program": "dft", "energy_above_hull_meV_per_atom": 36, "magnetic_order": "none"}, "notes_on_the_results": {"notes": ["The parameters are for atoms at rest. Velocities are for the γ ray of 77.3 keV. The splitting has the sign of eQVzz, for the ground level's tabulated quadrupole moment Q of +547 mb (Stone, IAEA, INDC(NDS)-0833, 2021).", "At Au the isomer shift comes out as +4.66 mm/s.", "By Löwdin's projections in the DFT code, Au's d orbitals hold 9.61 electrons, and dxy + dx²−y² − (dxz + dyz)/2 − dz² is +0.02, with z along the axis of Vzz. These counts move charge from anions to cations, so they compare only between sites with like neighbours, and to about 0.03 electron. A positive imbalance makes Vzz more positive, but uneven p orbitals, which aren't counted, often outweigh it.", "The isomer shift is against a source in Pt, from the density at the nucleus by a straight line that is fitted to the measured shifts of 12 sites. It misses those by nearly a fifth of their range, so the shift isn't given as a value."]}, "run_times": {"this_property": ["r²SCAN single point with electric field gradients (5 atoms, 3,969 k-points): 77 s on 4 vCPUs (Intel Xeon).", "r²SCAN single point with electric field gradients on a coarser k-mesh as a check (5 atoms, 1,944 k-points): 16 s on 4 vCPUs (Intel Xeon).", "r²SCAN single point (5 atoms, 972 k-points): 20 s on 4 vCPUs (AMD EPYC).", "Together these used 7.5 vCPU-minutes."]}}